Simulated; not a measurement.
{"formula": "VSi", "space_group": "P2_13", "property": "Bader charges", "method": {"name": "r²SCAN, with Bader's analysis of the density", "program": "our DFT code", "known_error": "In our tests on over 100 crystals, our DFT code's and VASP's mean charges of an element differed by 0.01 e in the median, and by about 0.3 e at most, in perchlorates, where our DFT code's match a calculation with all the electrons."}, "notes": ["A Bader charge is not an oxidation state: in a salt it's usually smaller, and in an alloy it also counts how the atoms share the space.", "Our own script averages the atoms' charges, and gives any maximum of the density on a bond between two like atoms of a non-metal or metalloid to those atoms.", "Electrons between the atoms, as in an electride, count as an atom's unless the density has a maximum there."], "values": {"mean_charges_e": {"V": 0.83, "Si": -0.83}, "mean_basin_volumes_Å3": {"V": 10.3, "Si": 15.8}}, "structure": {"cell": {"a": 4.711}, "sites": [["V", "4a", 0.1115, 0.1115, 0.1115], ["Si", "4a", 0.4027, 0.4027, 0.4027]], "relaxed_in": "r²SCAN", "starting_structure": "a calculated one from the Open Quantum Materials Database"}, "ground_state": {"method": "r²SCAN", "program": "our DFT code", "energy_above_hull_meV_per_atom": 104, "magnetic_order": "none"}, "run_times": {"this_property": ["Our DFT code, r²SCAN single point with Bader charges (8 atoms, 864 k-points): 26 s on 4 vCPUs (AMD EPYC)."]}}